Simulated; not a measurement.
{"series": "Ti(CH3CH(CH2)CH3)Br3* + H* → TiBr3* + CH3CH(CH3)CH3* (CH3CH(CH2)CH3 is isobutyl, C4H9), on the clean faces of conductors", "what_changes": "the face", "about": "These values are gathered from the members' own records, and the series may have further members that aren't given here. A pair of members is compared in the methods that have both. The methods disagree on it if two put it in opposite orders, each by more than any stated margin, and it's otherwise too close to tell if one is within that margin. Signs are counted likewise. A percentage is null where the mean size is within the margin. Agreement between methods doesn't show that they're right.", "quantities": [{"quantity": "the reaction's energy, in eV", "methods_and_checks": ["Plane-wave PAW DFT. rev-vdW-DF2 made the structures and vibrations, from starts that learned potentials proposed, and r²SCAN+rVV10, optB88-vdW and RPBE are single points on those structures. optB88-vdW is close kin to rev-vdW-DF2, so their agreement shows little, and RPBE has no dispersion, so it binds large fragments too weakly. A star marks what is adsorbed. Each fragment is alone in its cell on a clean face, where a film that grows is crowded and rough. Energies are electronic, with no zero-point energy unless they say so. Against 9 binding energies of H, O and small molecules on Ru, Rh and Ir, derived from measurements, the mean absolute error was 0.33 eV (29% of the mean size) in rev-vdW-DF2, 0.49 (43%) in r²SCAN+rVV10, 0.33 (29%) in optB88-vdW and 0.29 (25%) in RPBE. In rev-vdW-DF2, all of them were too strong. RPBE's error is mostly that of NH₃ and two alkanes, which it binds too weakly or not at all. In rev-vdW-DF2, 7 differences between them of over 0.2 eV (0.61 on average) were 25% off, and 100% had the right sign. So rev-vdW-DF2 missed our pass mark (0.2 eV and 25%, with differences under 50% off and 85% right in sign). Trends between faces are barely tested. No measured case had a halogen, a precursor or a large ligand, or was on Mo or a compound. In all 26 whole reactions that were checked against tabulated enthalpies (of metal halides, carbonyls and RuO₄), all four methods put the way from the gaseous precursor to the film too far uphill, by a mean 1.6 to 1.9 eV a molecule (47% to 57% of the mean size). Their spread doesn't show this error, and how it's shared among the steps is unknown."], "members": [{"member": "Al₃Ti(110)", "note": "TiBr3* has a moment in r²SCAN+rVV10 that differs from rev-vdW-DF2's by over 2 μB, so that energy may include the slab's own magnetism. TiBr3* had the program's warning on its electronic state: unconfirmed state.", "rev-vdW-DF2": -0.42, "r²SCAN+rVV10": -0.54, "optB88-vdW": -0.45, "RPBE": -1.04}, {"member": "γ-TiAl(110)", "note": "TiBr3* has a moment, but r²SCAN+rVV10 would make the whole slab a magnet. So that method ran without spin, and its energy includes rev-vdW-DF2's change with spin, of -0.00 eV. TiBr3* has a moment in RPBE that differs from rev-vdW-DF2's by over 2 μB, so that energy may include the slab's own magnetism.", "rev-vdW-DF2": 0.0, "r²SCAN+rVV10": 0.08, "optB88-vdW": -0.02, "RPBE": -0.62}], "agreement": {"margin": 0.05, "all methods but RPBE": {"on_each_member's_sign": {"agree": 1, "disagree": 0, "too_close_to_tell": 1}, "on_each_pair's_order": {"agree": 1, "disagree": 0}}, "all methods": {"on_each_member's_sign": {"agree": 1, "disagree": 1}, "on_each_pair's_order": {"agree": 1, "disagree": 0}}, "r²SCAN+rVV10 against rev-vdW-DF2": {"on_each_member's_sign": {"agree": 1, "disagree": 0, "too_close_to_tell": 1}, "on_each_pair's_order": {"agree": 1, "disagree": 0}, "mean_difference": -0.02, "mean_absolute_difference_as_percent_of_the_mean_size": 47.6, "mean_absolute_difference_in_changes_between_members_as_percent_of_their_mean_size": 47.6}, "optB88-vdW against rev-vdW-DF2": {"on_each_member's_sign": {"agree": 1, "disagree": 0, "too_close_to_tell": 1}, "on_each_pair's_order": {"agree": 1, "disagree": 0}, "mean_difference": -0.025, "mean_absolute_difference_as_percent_of_the_mean_size": 11.9, "mean_absolute_difference_in_changes_between_members_as_percent_of_their_mean_size": 2.4}, "RPBE against rev-vdW-DF2": {"on_each_member's_sign": {"agree": 1, "disagree": 0, "too_close_to_tell": 1}, "on_each_pair's_order": {"agree": 1, "disagree": 0}, "mean_difference": -0.62, "mean_absolute_difference_as_percent_of_the_mean_size": 295.2, "mean_absolute_difference_in_changes_between_members_as_percent_of_their_mean_size": 0.0}}}, {"quantity": "the barrier, as the rise from the reactants to the highest of them, the top and the products, in eV", "methods_and_checks": ["Plane-wave PAW DFT. rev-vdW-DF2 made the structures and vibrations, from starts that learned potentials proposed, and r²SCAN+rVV10, optB88-vdW and RPBE are single points on those structures. optB88-vdW is close kin to rev-vdW-DF2, so their agreement shows little, and RPBE has no dispersion, so it binds large fragments too weakly. A star marks what is adsorbed. Each fragment is alone in its cell on a clean face, where a film that grows is crowded and rough. Energies are electronic, with no zero-point energy unless they say so. Against 15 barriers of small molecules on Ru, Rh, Ir and NiAl, derived from measurements (three are those of functionals that match molecular beams, one of them RPBE), the mean absolute error was 0.41 eV (46% of the mean size) in rev-vdW-DF2, 0.50 (55%) in r²SCAN+rVV10, 0.35 (39%) in optB88-vdW and 0.16 (18%) in RPBE. On average rev-vdW-DF2 put the 7 from the gas 0.56 eV (77%) too low, the 5 splittings on the surface 0.29 eV (31%) too low and the 3 recombinations 0.28 eV (22%) too high. In rev-vdW-DF2, 29 differences between them of over 0.2 eV (0.87 on average) were 58% off, and 86% had the right sign. So rev-vdW-DF2 missed our pass mark (0.2 eV and 25%, with differences under 50% off and 85% right in sign). RPBE met it. Trends between faces are barely tested. No measured case had a halogen, a precursor or a large ligand, or was on Mo or a silicide. In all 26 whole reactions that were checked against tabulated enthalpies (of metal halides, carbonyls and RuO₄), all four methods put the way from the gaseous precursor to the film too far uphill, by a mean 1.6 to 1.9 eV a molecule (47% to 57% of the mean size). Their spread doesn't show this error, and how it's shared among the steps is unknown."], "members": [{"member": "Al₃Ti(110)", "note": "TiBr3* has a moment in r²SCAN+rVV10 that differs from rev-vdW-DF2's by over 2 μB, so that energy may include the slab's own magnetism. TiBr3* had the program's warning on its electronic state: unconfirmed state.", "rev-vdW-DF2": 0.82, "r²SCAN+rVV10": 0.81, "optB88-vdW": 0.81, "RPBE": 0.48}, {"member": "γ-TiAl(110)", "note": "TiBr3* has a moment, but r²SCAN+rVV10 would make the whole slab a magnet. So that method ran without spin, and its energy includes rev-vdW-DF2's change with spin, of -0.00 eV. TiBr3* has a moment in RPBE that differs from rev-vdW-DF2's by over 2 μB, so that energy may include the slab's own magnetism. ", "rev-vdW-DF2": 1.29, "r²SCAN+rVV10": 1.34, "optB88-vdW": 1.28, "RPBE": 1.06}], "agreement": {"margin": 0.05, "all methods but RPBE": {"on_each_member's_sign": {"agree": 2, "disagree": 0}, "on_each_pair's_order": {"agree": 1, "disagree": 0}}, "all methods": {"on_each_member's_sign": {"agree": 2, "disagree": 0}, "on_each_pair's_order": {"agree": 1, "disagree": 0}}, "r²SCAN+rVV10 against rev-vdW-DF2": {"on_each_member's_sign": {"agree": 2, "disagree": 0}, "on_each_pair's_order": {"agree": 1, "disagree": 0}, "mean_difference": 0.02, "mean_absolute_difference_as_percent_of_the_mean_size": 2.8, "mean_absolute_difference_in_changes_between_members_as_percent_of_their_mean_size": 12.8}, "optB88-vdW against rev-vdW-DF2": {"on_each_member's_sign": {"agree": 2, "disagree": 0}, "on_each_pair's_order": {"agree": 1, "disagree": 0}, "mean_difference": -0.01, "mean_absolute_difference_as_percent_of_the_mean_size": 0.9, "mean_absolute_difference_in_changes_between_members_as_percent_of_their_mean_size": 0.0}, "RPBE against rev-vdW-DF2": {"on_each_member's_sign": {"agree": 2, "disagree": 0}, "on_each_pair's_order": {"agree": 1, "disagree": 0}, "mean_difference": -0.285, "mean_absolute_difference_as_percent_of_the_mean_size": 27.0, "mean_absolute_difference_in_changes_between_members_as_percent_of_their_mean_size": 23.4}}}]}